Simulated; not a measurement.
{"formula": "Tl2MoO4", "space_group": "C2", "property": "infrared spectrum", "method": {"name": "r²SCAN, from the harmonic vibrations at Γ and the Born charges", "program": "dft", "known_error": "In our tests of r²SCAN on 200 measured infrared and Raman lines of 41 crystals, half of the frequencies were within 1.6% and nine in ten within 7%, soft ones worst, but no intensity was compared with a measurement."}, "notes": ["By symmetry, the optical modes are 19A + 20B, seen in both Raman and infrared spectra.", "Only a few kinds of bond are examined in naming a mode's motion, so it may also stretch others.", "The lines are at their harmonic, transverse frequencies. Stability away from Γ wasn't calculated. Intensities are areas, averaged over directions and for a mole of the formula as it's written. A relative one has the largest as 100. Brackets give the direction of the field that is absorbed. Only the main shares of the kinetic energy are given.", "The values leave out spin–orbit coupling.", "The remaining notes are on the crystal's structure and ground state.", "In a wide-gap oxide of Ti, V, Nb, Ta, Mo or W, the gap in r²SCAN is typically 0 to 15% below the measured edge of absorption, by our tests.", "With spin–orbit coupling a gap in r²SCAN is usually too narrow, so it needn't be nearer the real one than the gap without."], "caution": "Some of these results are doubtful; see the notes after them.", "values": {"infrared_active_lines": 39, "strongest_line_cm-1": 774, "its_intensity_km_per_mol": 1360, "total_intensity_km_per_mol": 4825, "highest_polar_longitudinal_frequency_cm-1": 903, "lines": [{"frequency_cm-1": 19, "symmetry": "B (⊥ b)", "relative_intensity": 0, "raman_active": true, "kinetic_energy": "Tl 71%, O 22%"}, {"frequency_cm-1": 29, "symmetry": "A (∥ b)", "relative_intensity": 0, "raman_active": true, "kinetic_energy": "Tl 79%, O 15%"}, {"frequency_cm-1": 34, "symmetry": "B (⊥ b)", "relative_intensity": 0, "raman_active": true, "kinetic_energy": "Tl 94%"}, {"frequency_cm-1": 34, "symmetry": "A (∥ b)", "relative_intensity": 0, "raman_active": true, "kinetic_energy": "Tl 68%, O 18%"}, {"frequency_cm-1": 34, "symmetry": "B (⊥ b)", "relative_intensity": 0, "raman_active": true, "kinetic_energy": "Tl 92%"}, {"frequency_cm-1": 47, "symmetry": "A (∥ b)", "relative_intensity": 0, "raman_active": true, "kinetic_energy": "Tl 89%"}, {"frequency_cm-1": 51, "symmetry": "B (⊥ b)", "relative_intensity": 0, "raman_active": true, "kinetic_energy": "Tl 95%"}, {"frequency_cm-1": 53, "symmetry": "A (∥ b)", "relative_intensity": 0, "raman_active": true, "kinetic_energy": "Tl 90%"}, {"frequency_cm-1": 60, "symmetry": "B (⊥ b)", "relative_intensity": 1, "raman_active": true, "kinetic_energy": "Tl 71%, O 19%"}, {"frequency_cm-1": 67, "symmetry": "B (⊥ b)", "relative_intensity": 4, "raman_active": true, "kinetic_energy": "Tl 51%, O 26%, Mo 22%"}, {"frequency_cm-1": 70, "symmetry": "A (∥ b)", "relative_intensity": 3, "raman_active": true, "kinetic_energy": "Tl 41%, O 33%, Mo 26%"}, {"frequency_cm-1": 74, "symmetry": "B (⊥ b)", "relative_intensity": 5, "raman_active": true, "kinetic_energy": "O 42%, Mo 32%, Tl 26%", "motion": "shifts MoO₄ groups"}, {"frequency_cm-1": 75, "symmetry": "A (∥ b)", "relative_intensity": 5, "raman_active": true, "kinetic_energy": "Mo 41%, O 39%, Tl 20%", "motion": "shifts MoO₄ groups"}, {"frequency_cm-1": 80, "symmetry": "B (⊥ b)", "relative_intensity": 3, "raman_active": true, "kinetic_energy": "O 65%, Tl 18%, Mo 17%"}, {"frequency_cm-1": 86, "symmetry": "B (⊥ b)", "relative_intensity": 6, "raman_active": true, "kinetic_energy": "O 42%, Mo 40%, Tl 19%", "motion": "shifts MoO₄ groups"}, {"frequency_cm-1": 89, "symmetry": "A (∥ b)", "relative_intensity": 1, "raman_active": true, "kinetic_energy": "O 64%, Tl 18%, Mo 18%"}, {"frequency_cm-1": 90, "symmetry": "A (∥ b)", "relative_intensity": 0, "raman_active": true, "kinetic_energy": "O 82%", "motion": "turns MoO₄ groups"}, {"frequency_cm-1": 107, "symmetry": "B (⊥ b)", "relative_intensity": 2, "raman_active": true, "kinetic_energy": "O 82%, Tl 16%", "motion": "turns MoO₄ groups"}, {"frequency_cm-1": 117, "symmetry": "B (⊥ b)", "relative_intensity": 0, "raman_active": true, "kinetic_energy": "O 91%", "motion": "turns MoO₄ groups"}, {"frequency_cm-1": 120, "symmetry": "A (∥ b)", "relative_intensity": 1, "raman_active": true, "kinetic_energy": "O 57%, Mo 39%"}, {"frequency_cm-1": 133, "symmetry": "A (∥ b)", "relative_intensity": 0, "raman_active": true, "kinetic_energy": "O 83%", "motion": "turns MoO₄ groups"}, {"frequency_cm-1": 280, "symmetry": "A (∥ b)", "relative_intensity": 1, "raman_active": true, "kinetic_energy": "O 90%", "motion": "bends MoO₄ groups"}, {"frequency_cm-1": 287, "symmetry": "B (⊥ b)", "relative_intensity": 0, "raman_active": true, "kinetic_energy": "O 88%", "motion": "bends MoO₄ groups"}, {"frequency_cm-1": 294, "symmetry": "A (∥ b)", "relative_intensity": 2, "raman_active": true, "kinetic_energy": "O 95%", "motion": "bends MoO₄ groups"}, {"frequency_cm-1": 295, "symmetry": "B (⊥ b)", "relative_intensity": 0, "raman_active": true, "kinetic_energy": "O 96%", "motion": "bends MoO₄ groups"}, {"frequency_cm-1": 304, "symmetry": "A (∥ b)", "relative_intensity": 0, "raman_active": true, "kinetic_energy": "O 95%", "motion": "bends MoO₄ groups"}, {"frequency_cm-1": 310, "symmetry": "B (⊥ b)", "relative_intensity": 3, "raman_active": true, "kinetic_energy": "O 88%", "motion": "bends MoO₄ groups"}, {"frequency_cm-1": 319, "symmetry": "B (⊥ b)", "relative_intensity": 1, "raman_active": true, "kinetic_energy": "O 80%, Mo 20%", "motion": "bends MoO₄ groups"}, {"frequency_cm-1": 321, "symmetry": "A (∥ b)", "relative_intensity": 1, "raman_active": true, "kinetic_energy": "O 84%, Mo 16%", "motion": "bends MoO₄ groups"}, {"frequency_cm-1": 327, "symmetry": "B (⊥ b)", "relative_intensity": 3, "raman_active": true, "kinetic_energy": "O 90%", "motion": "bends MoO₄ groups"}, {"frequency_cm-1": 337, "symmetry": "A (∥ b)", "relative_intensity": 0, "raman_active": true, "kinetic_energy": "O 84%, Mo 16%", "motion": "bends MoO₄ groups"}, {"frequency_cm-1": 774, "symmetry": "B (⊥ b)", "relative_intensity": 100, "raman_active": true, "kinetic_energy": "O 77%, Mo 23%", "motion": "stretches Mo–O antisymmetrically"}, {"frequency_cm-1": 785, "symmetry": "A (∥ b)", "relative_intensity": 70, "raman_active": true, "kinetic_energy": "O 78%, Mo 22%", "motion": "stretches Mo–O antisymmetrically"}, {"frequency_cm-1": 796, "symmetry": "B (⊥ b)", "relative_intensity": 43, "raman_active": true, "kinetic_energy": "O 79%, Mo 21%", "motion": "stretches Mo–O antisymmetrically"}, {"frequency_cm-1": 797, "symmetry": "A (∥ b)", "relative_intensity": 23, "raman_active": true, "kinetic_energy": "O 78%, Mo 22%", "motion": "stretches Mo–O antisymmetrically"}, {"frequency_cm-1": 813, "symmetry": "B (⊥ b)", "relative_intensity": 69, "raman_active": true, "kinetic_energy": "O 78%, Mo 22%", "motion": "stretches Mo–O antisymmetrically"}, {"frequency_cm-1": 815, "symmetry": "A (∥ b)", "relative_intensity": 0, "raman_active": true, "kinetic_energy": "O 77%, Mo 23%", "motion": "stretches Mo–O antisymmetrically"}, {"frequency_cm-1": 896, "symmetry": "A (∥ b)", "relative_intensity": 0, "raman_active": true, "kinetic_energy": "O 100%", "motion": "stretches Mo–O symmetrically"}, {"frequency_cm-1": 897, "symmetry": "B (⊥ b)", "relative_intensity": 2, "raman_active": true, "kinetic_energy": "O 100%", "motion": "stretches Mo–O symmetrically"}]}, "structure": {"cell": {"a": 10.454, "b": 6.498, "c": 8.046, "beta": 91.41}, "sites": [["Tl", "2a", 0, 0, 0], ["Tl", "2b", 0, 0.0422, 0.5], ["Tl", "4c", 0.164, 0.4974, 0.8183], ["Mo", "4c", 0.1609, 0.5194, 0.3075], ["O", "4c", 0.0506, 0.7259, 0.3024], ["O", "4c", 0.0841, 0.3151, 0.1973], ["O", "4c", 0.1981, 0.4369, 0.5125], ["O", "4c", 0.1973, 0.0928, 0.7943]], "relaxed_in": "r²SCAN", "starting_structure": "a calculated one from the Materials Project"}, "ground_state": {"method": "r²SCAN", "program": "dft", "energy_above_hull_meV_per_atom": 0, "magnetic_order": "none"}, "notes_on_the_results": {"notes": ["The Born charges, as means over directions and each element's atoms, are 1.95 for Tl, 4.04 for Mo and −1.98 for O. A line's dipole needn't follow from the mean Born charges, since their principal values run from 1.56 to 2.58 for Tl and from −4.08 to −0.83 for O.", "The lowest vibration at Γ, at 19 cm⁻¹, is too near zero to tell whether the crystal would distort."]}, "run_times": {"this_property": ["r²SCAN DFPT Γ-point phonons, permittivity and Born charges with their ground state (14 atoms, 36 k-points, further k-points of its own for the field's response): 57 s on 16 vCPUs (Intel Xeon).", "r²SCAN DFPT Γ-point phonons with their ground state (14 atoms, 144 k-points): 89 s on 16 vCPUs (Intel Xeon).", "Together these used 39 vCPU-minutes."]}}